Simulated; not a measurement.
{"formula": "C20H14Br2O2", "space_group": "P-1", "property": "refractive index and optical absorption", "method": {"name": "r²SCAN+rVV10 by independent particles, moved to HSE06's gap, without excitons, local fields, phonons or spin–orbit coupling", "program": "dft", "known_error": "In our tests on three crystals of molecules or rare-gas atoms the refractive index was 6 to 9% too high, partly because their relaxed cells are denser than the measured ones."}, "notes": ["Local fields, which are strong in a molecule or a molecular ion, would lower the index most along its bonds, and can halve the birefringence, though they hardly changed a carbonate's.", "The onsets rest on HSE06's gap, which is too narrow in such crystals, and leave out excitons, which lower a real edge and so take back much of that error, or reverse it. In our two tests, that gap lay 0.3 and 0.4 eV above the measured edge of absorption.", "Coordinates of k are in the reciprocal axes of the conventional cell.", "The remaining notes are on the crystal's structure and ground state.", "In a crystal of molecules, the gap in r²SCAN+rVV10 was typically 35 to 45% narrower than by G₀W₀ in our tests."], "structure": {"cell": {"a": 6.925, "b": 10.999, "c": 10.963, "alpha": 75.78, "beta": 90.05, "gamma": 84.87}, "sites": [["C", "2i", -0.0009, 0.0402, 0.195], ["C", "2i", 0.0385, 0.1185, 0.0801], ["C", "2i", 0.0705, 0.4293, 0.6933], ["C", "2i", 0.0982, 0.4899, 0.7878], ["C", "2i", 0.1268, 0.8958, 0.3976], ["C", "2i", 0.1519, 0.9689, 0.271], ["C", "2i", 0.2183, 0.3075, 0.5463], ["C", "2i", 0.2292, 0.3636, 0.6518], ["C", "2i", 0.2269, 0.1295, 0.0379], ["C", "2i", 0.2795, 0.4875, 0.843], ["C", "2i", 0.2741, 0.8184, 0.4605], ["C", "2i", 0.2799, 0.7465, 0.5947], ["C", "2i", 0.341, 0.9766, 0.2262], ["C", "2i", 0.368, 0.2327, 0.5205], ["C", "2i", 0.379, 0.0578, 0.1123], ["C", "2i", 0.3817, 0.1732, 0.4124], ["C", "2i", 0.4116, 0.3586, 0.7097], ["C", "2i", 0.4372, 0.4211, 0.8033], ["C", "2i", 0.441, 0.788, 0.669], ["C", "2i", 0.4577, 0.799, 0.3918], ["H", "2i", -0.0111, 0.9083, 0.4422], ["H", "2i", 0.0719, 0.5677, 0.3493], ["H", "2i", 0.0881, 0.3293, 0.4868], ["H", "2i", 0.1482, 0.9672, 0.7726], ["H", "2i", 0.1397, 0.7577, 0.6383], ["H", "2i", 0.255, 0.1925, 0.9482], ["H", "2i", 0.2482, 0.1961, 0.3553], ["H", "2i", 0.2974, 0.5382, 0.9147], ["H", "2i", 0.3116, 0.646, 0.5989], ["H", "2i", 0.3833, 0.8675, 0.7049], ["H", "2i", 0.3972, 0.0706, 0.4496], ["H", "2i", 0.4188, 0.58, 0.1574], ["H", "2i", 0.4864, 0.7108, 0.7501], ["H", "2i", 0.4728, 0.9358, 0.9184], ["O", "2i", 0.4282, 0.7011, 0.3298], ["O", "2i", 0.4958, 0.9099, 0.2973], ["Br", "2i", 0.1139, 0.4137, 0.1614], ["Br", "2i", 0.1693, 0.7843, 0.0224]], "relaxed_in": "r²SCAN+rVV10", "starting_structure": "a measured one from the Crystallography Open Database"}, "values": {"refractive_index_at_long_wavelengths": 1.84, "electronic_permittivity": 3.4, "refractive_index_at_589_nm": 1.91, "refractive_index_at_589_nm_by_polarisation": {"at 34° from b": 1.72, "at 4° from c": 1.94, "at 38° from a": 2.05}, "birefringence_at_long_wavelengths": 0.292, "birefringence_at_589_nm": 0.329, "abbe_number": 17, "onset_of_direct_absorption_at_1_per_μm_eV": 3.97, "onset_above_band_gap_eV": 0.09, "onset_of_direct_absorption_at_10_per_μm_eV": 4.12, "direct_absorption_at_589_nm_per_μm": 0, "efficiency_of_an_ideal_solar_cell_0.5_μm_thick_by_direct_absorption_percent": 0.0}, "ground_state": {"method": "r²SCAN+rVV10", "program": "dft", "energy_above_hull_meV_per_atom": 231, "magnetic_order": "none"}, "notes_on_the_results": {"notes": ["Every transition is moved up by 0.76 eV, which makes the least direct gap 3.89 eV, as in HSE06. That is also its band gap, to within 0.02 eV.", "The transition across r²SCAN+rVV10's least direct gap, at the zone-boundary point k = (0.5, 0.5, 0), is forbidden or nearly so: its Kane energy 2|p|²/m is under 0.01 eV. The first transition at that point whose mean Kane energy is 1 eV or more lies 0.25 eV higher.", "The polarisations' onsets lie close together: their spread, from where one reaches 1 per μm to where all do, is 0.06 eV.", "Up to 11 eV, the mean ε₂, smoothed by 0.1 eV, has 5 peaks, of which the lowest in energy and the most prominent are 4.9 at 4.3 eV, 5.2 at 4.9 eV, 2.0 at 5.8 eV and 2.7 at 9.5 eV.", "The remaining notes are on the crystal's structure and ground state.", "Its volume ends 5% smaller than in the measured structure from which it began. The calculation leaves out thermal and zero-point expansion."]}, "run_times": {"this_property": ["HSE06 single point with band energies (76 atoms, 8 k-points, bands at 6 k-points): 23 s on 32 vCPUs (AMD EPYC).", "r²SCAN+rVV10 single point with independent-particle optics (76 atoms, 24 k-points, 310 bands, k·p interpolation between the k-points): 47 s on 16 vCPUs (AMD EPYC).", "r²SCAN+rVV10 single point with independent-particle optics (76 atoms, 24 k-points, 1 k-point for the optics, 108 empty bands): 49 s on 16 vCPUs (Intel Xeon).", "Together these used 38 vCPU-minutes."]}}